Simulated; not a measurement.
{"formula": "Rh2PdZn4", "space_group": "I4/mmm", "property": "Bader charges", "method": {"name": "r²SCAN, with Bader's analysis of the density", "program": "our DFT code", "known_error": "In our tests on over 100 crystals, our DFT code's and VASP's mean charges of an element differed by 0.01 e in the median, and by about 0.3 e at most, in perchlorates, where our DFT code's match a calculation with all the electrons."}, "notes": ["A Bader charge is not an oxidation state: in a salt it's usually smaller, and in an alloy it also counts how the atoms share the space.", "Our own script averages the atoms' charges, and gives any maximum of the density on a bond between two like atoms of a non-metal or metalloid to those atoms.", "Electrons between the atoms, as in an electride, count as an atom's unless the density has a maximum there."], "structure": {"cell": {"a": 5.895, "c": 5.985}, "sites": [["Rh", "4c", 0, 0.5, 0], ["Pd", "2a", 0, 0, 0], ["Zn", "8f", 0.25, 0.25, 0.25]], "relaxed_in": "r²SCAN", "starting_structure": "a calculated one from the Alexandria database"}, "values": {"mean_charges_e": {"Rh": -0.6, "Pd": -0.51, "Zn": 0.43}, "mean_basin_volumes_Å3": {"Rh": 17.9, "Pd": 17.1, "Zn": 12.8}}, "ground_state": {"method": "r²SCAN", "program": "our DFT code", "energy_above_hull_meV_per_atom": 32, "magnetic_order": "none"}, "run_times": {"this_property": ["Our DFT code, r²SCAN single point with Bader charges (7 atoms, 864 k-points): 19 s on 4 vCPUs (AMD EPYC)."]}}